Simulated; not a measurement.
{"material": "PbFI on MoTe₂", "family": "stacked monolayers of unlike semiconductors", "design": {"first": "MoTe2", "second": "PbFI"}, "what": "The band offsets of one monolayer on another. The barrier for an electron is the second sheet's conduction edge less the first's, and for a hole the first's valence edge less the second's. Where a sheet's two faces are of different elements, the one named last faces the other sheet. A polar sheet's free structure may be given either way up. No sheet's stability was tested. Structures are Cartesian, in Å.", "method": "The programs are VASP 6.6.1 (our patched build r9) and our DFT code, both without spin polarisation. Each free sheet is relaxed in r²SCAN+rVV10 in VASP, within its structure type, after a rough relaxation in PBEsol. Its band edges against the vacuum are from HSE06 in VASP, plus a shift by spin–orbit coupling. Its r²SCAN edges, which are given for comparison, are also VASP's, without the coupling. For MoTe₂, the spin–orbit shift is from r²SCAN in VASP. For PbFI, the spin–orbit shift is the difference between HSE06's bands with and without the coupling, in our DFT code. That sheet's bands are then interpolated onto a finer k-mesh, with the help of r²SCAN's bands with the coupling, also from our DFT code. A slightly strained common cell gives the spacing, the binding and the dipole that joining makes, which is added to the offsets. The stack is relaxed in r²SCAN+rVV10 in VASP, with no dipole correction, and then in our DFT code, with a dipole correction, to forces of 0.03 eV/Å. Its binding and dipole are from single points in r²SCAN+rVV10 in our DFT code, with a dipole correction and without spin–orbit coupling. The common cell stands for a twisted or incommensurate stack, on which the spacing and binding depend. The sheets' mixing of states and screening of each other are left out, as are excitons, and an alloy is one ordered cell. The check against measurements used only VASP, with spin–orbit shifts from r²SCAN, so the steps in our DFT code are untested against measurement.", "check_against_measurements": {"summary": "No barrier for electrons was scored against a measurement in this family. Five between dichalcogenides of Mo, W or Pt were missed by 0.07 eV on average (Baranowski 2017, Li 2021, Catanzaro 2023, Zhao 2024, Zhang 2025). The one that was found for another sheet, from MoS₂ into BN, is converted from two measurements for holes that disagree (Xing 2020, Huberich 2026), and the calculation is 1.3 eV under their mean. The barrier for holes failed its check, mostly through doubtful measurements that it missed by up to 2.8 eV, as from WSe₂ into SnS₂ (Zribi 2019). It was 0.4 to 0.5 eV too small into BN from three dichalcogenides (Ulstrup 2019, Sushko 2020, Magorrian 2022), and 0.4 too large from MoSe₂ into PbI₂ (Xiao 2020). From WS₂ into GaS it is 0.97 eV, against 0.58 for stoichiometric GaS and 0.92 for a sulphur-poor film (Lu 2021). The least change below is a guess from those misses. No binding energy was checked.", "properties": {"barrier for electrons": {"bar": "unchecked", "least_change_taken_as_resolved": "0.6 eV"}}, "failed": {"barrier for holes": "an error in a change of 1.12 eV, against a bar of 0.35 and 1.07 for predicting no change, mostly through three doubtful measurements among nine"}}, "caution": "Some of these results are doubtful; see the notes after them.", "first": {"name": "MoTe2", "formula": "MoTe2", "structure_type": "trigonal prisms, like MoS₂", "edges_against_the_facing_vacuum_eV": {"r2SCAN": {"valence": -5.036, "conduction": -3.867}, "HSE06": {"valence": -5.216, "conduction": -3.713}, "HSE06_with_spin_orbit_shift": {"valence": -5.084, "conduction": -3.716}}, "edges_in_this_cell's_zone": ["K", "K"], "gap_eV": 1.367, "least_direct_gap_eV": 1.367, "vacuum_rise_from_far_to_facing_side_eV": 0.0, "before_relaxing": {"symbols": ["Te", "Mo", "Te"], "cell": [[3.5894, 0.0, 0.0], [-1.7947, 3.108512, 0.0], [0.0, 0.0, 17.58497]], "positions": [[0.0, 2.072341, 7.0], [0.0, 0.0, 8.792485], [0.0, 2.072341, 10.58497]]}, "relaxed": {"symbols": ["Te", "Mo", "Te"], "cell": [[3.542262, 0.0, 0.0], [-1.771131, 3.067689, 0.0], [0.0, 0.0, 17.591053]], "positions": [[-0.0, 2.045126, 7.0], [-0.0, 0.0, 8.795526], [-0.0, 2.045126, 10.591053]]}}, "second": {"name": "PbFI", "formula": "PbIF", "structure_type": "square, like PbFCl", "edges_against_the_facing_vacuum_eV": {"r2SCAN": {"valence": -6.856, "conduction": -4.096}, "HSE06": {"valence": -7.173, "conduction": -3.957}, "HSE06_with_spin_orbit_shift": {"valence": -6.851, "conduction": -4.159}}, "edges_in_this_cell's_zone": ["0.31 Å⁻¹ from Γ", "Γ"], "gap_eV": 2.692, "least_direct_gap_eV": 3.078, "vacuum_rise_from_far_to_facing_side_eV": 0.0, "before_relaxing": {"symbols": ["I", "Pb", "F", "F", "Pb", "I"], "cell": [[3.944, 0.0, 0.0], [0.0, 3.944, 0.0], [0.0, 0.0, 20.2392]], "positions": [[0.0, 1.972, 7.0], [1.972, 0.0, 8.89], [0.0, 0.0, 10.1196], [1.972, 1.972, 10.1196], [0.0, 1.972, 11.3492], [1.972, 0.0, 13.2392]]}, "relaxed": {"symbols": ["I", "Pb", "F", "F", "Pb", "I"], "cell": [[4.173174, 0.0, 0.0], [0.0, 4.173174, 0.0], [0.0, 0.0, 20.123695]], "positions": [[0.0, 2.086587, 7.0], [2.086587, 0.0, 8.608933], [0.0, 0.0, 10.061847], [2.086587, 2.086587, 10.061847], [0.0, 2.086587, 11.514761], [2.086587, 0.0, 13.123695]]}}, "alignment": "type II, with electrons in PbFI and holes in MoTe₂, 0.86 eV apart", "barriers_from_first_into_second_eV": {"electron": -0.507, "hole": 1.832}, "stack": {"principal_strains": [[-0.0008, -0.0095], [0.0098, 0.0008]], "spacing_A": 3.805, "rigid_binding_meV_per_A2": 12.69, "rise_of_second_sheet_by_the_dipole_eV": -0.064, "before_relaxing": {"symbols": ["Te", "Mo", "Te", "Te", "Mo", "Te", "Te", "Mo", "Te", "Te", "Mo", "Te", "Te", "Mo", "Te", "Te", "Mo", "Te", "Te", "Mo", "Te", "Te", "Mo", "Te", "Te", "Mo", "Te", "Te", "Mo", "Te", "Te", "Mo", "Te", "Te", "Mo", "Te", "Te", "Mo", "Te", "Te", "Mo", "Te", "Te", "Mo", "Te", "Te", "Mo", "Te", "Te", "Mo", "Te", "Te", "Mo", "Te", "I", "Pb", "F", "F", "Pb", "I", "I", "Pb", "F", "F", "Pb", "I", "I", "Pb", "F", "F", "Pb", "I", "I", "Pb", "F", "F", "Pb", "I", "I", "Pb", "F", "F", "Pb", "I", "I", "Pb", "F", "F", "Pb", "I", "I", "Pb", "F", "F", "Pb", "I", "I", "Pb", "F", "F", "Pb", "I", "I", "Pb", "F", "F", "Pb", "I", "I", "Pb", "F", "F", "Pb", "I", "I", "Pb", "F", "F", "Pb", "I"], "cell": [[9.351744, 0.0, 0.0], [3.874872, 20.701082, 0.0], [0.0, 0.0, 27.341748]], "positions": [[10.574396, 17.634255, 7.0], [9.894097, 19.551022, 8.795526], [10.574396, 17.634255, 10.591053], [7.241877, 16.484195, 7.0], [6.561578, 18.400962, 8.795526], [7.241877, 16.484195, 10.591053], [9.928584, 14.184075, 7.0], [9.248285, 16.100842, 8.795526], [9.928584, 14.184075, 10.591053], [3.909358, 15.334135, 7.0], [3.22906, 17.250902, 8.795526], [3.909358, 15.334135, 10.591053], [6.596065, 13.034015, 7.0], [5.915767, 14.950782, 8.795526], [6.596065, 13.034015, 10.591053], [9.282772, 10.733895, 7.0], [8.602473, 12.650661, 8.795526], [9.282772, 10.733895, 10.591053], [3.263546, 11.883955, 7.0], [2.583248, 13.800722, 8.795526], [3.263546, 11.883955, 10.591053], [5.950253, 9.583834, 7.0], [5.269955, 11.500601, 8.795526], [5.950253, 9.583834, 10.591053], [8.63696, 7.283714, 7.0], [7.956661, 9.200481, 8.795526], [8.63696, 7.283714, 10.591053], [2.617734, 8.433774, 7.0], [1.937436, 10.350541, 8.795526], [2.617734, 8.433774, 10.591053], [5.304441, 6.133654, 7.0], [4.624143, 8.050421, 8.795526], [5.304441, 6.133654, 10.591053], [7.991148, 3.833534, 7.0], [7.31085, 5.750301, 8.795526], [7.991148, 3.833534, 10.591053], [1.971922, 4.983594, 7.0], [1.291624, 6.900361, 8.795526], [1.971922, 4.983594, 10.591053], [4.658629, 2.683474, 7.0], [3.978331, 4.600241, 8.795526], [4.658629, 2.683474, 10.591053], [7.345336, 0.383353, 7.0], [6.665038, 2.30012, 8.795526], [7.345336, 0.383353, 10.591053], [1.32611, 1.533414, 7.0], [0.645812, 3.45018, 8.795526], [1.32611, 1.533414, 10.591053], [7.887689, 19.934376, 7.0], [3.332519, 1.15006, 8.795526], [7.887689, 19.934376, 10.591053], [4.55517, 18.784315, 7.0], [0.0, 0.0, 8.795526], [4.55517, 18.784315, 10.591053], [10.706697, 17.107249, 20.341748], [7.907273, 18.048207, 18.732815], [9.783721, 18.989166, 17.279901], [8.83025, 16.166291, 17.279901], [10.706697, 17.107249, 15.826987], [7.907273, 18.048207, 14.218053], [3.200907, 13.343416, 20.341748], [9.753227, 14.284374, 18.732815], [11.629674, 15.225333, 17.279901], [10.676203, 12.402458, 17.279901], [3.200907, 13.343416, 15.826987], [9.753227, 14.284374, 14.218053], [6.953802, 15.225333, 20.341748], [4.154378, 16.166291, 18.732815], [6.030825, 17.107249, 17.279901], [5.077354, 14.284374, 17.279901], [6.953802, 15.225333, 15.826987], [4.154378, 16.166291, 14.218053], [8.799756, 11.461499, 20.341748], [6.000331, 12.402458, 18.732815], [7.876779, 13.343416, 17.279901], [6.923308, 10.520541, 17.279901], [8.799756, 11.461499, 15.826987], [6.000331, 12.402458, 14.218053], [10.645709, 7.697666, 20.341748], [7.846285, 8.638625, 18.732815], [9.722733, 9.579583, 17.279901], [8.769262, 6.756708, 17.279901], [10.645709, 7.697666, 15.826987], [7.846285, 8.638625, 14.218053], [5.04686, 9.579583, 20.341748], [2.247436, 10.520541, 18.732815], [4.123884, 11.461499, 17.279901], [3.170413, 8.638625, 17.279901], [5.04686, 9.579583, 15.826987], [2.247436, 10.520541, 14.218053], [6.892814, 5.81575, 20.341748], [4.093389, 6.756708, 18.732815], [5.969837, 7.697666, 17.279901], [5.016366, 4.874791, 17.279901], [6.892814, 5.81575, 15.826987], [4.093389, 6.756708, 14.218053], [8.738768, 2.051917, 20.341748], [5.939343, 2.992875, 18.732815], [7.815791, 3.933833, 17.279901], [6.86232, 1.110958, 17.279901], [8.738768, 2.051917, 15.826987], [5.939343, 2.992875, 14.218053], [3.139919, 3.933833, 20.341748], [9.692238, 4.874791, 18.732815], [2.216942, 5.81575, 17.279901], [1.263471, 2.992875, 17.279901], [3.139919, 3.933833, 15.826987], [9.692238, 4.874791, 14.218053], [4.985872, 0.17, 20.341748], [2.186448, 1.110958, 18.732815], [4.062895, 2.051917, 17.279901], [6.984296, 19.930124, 17.279901], [4.985872, 0.17, 15.826987], [2.186448, 1.110958, 14.218053], [5.107848, 18.989166, 20.341748], [11.660168, 19.930124, 18.732815], [0.31, 0.17, 17.279901], [12.583145, 18.048207, 17.279901], [5.107848, 18.989166, 15.826987], [11.660168, 19.930124, 14.218053]]}, "relaxed": {"symbols": ["Te", "Mo", "Te", "Te", "Mo", "Te", "Te", "Mo", "Te", "Te", "Mo", "Te", "Te", "Mo", "Te", "Te", "Mo", "Te", "Te", "Mo", "Te", "Te", "Mo", "Te", "Te", "Mo", "Te", "Te", "Mo", "Te", "Te", "Mo", "Te", "Te", "Mo", "Te", "Te", "Mo", "Te", "Te", "Mo", "Te", "Te", "Mo", "Te", "Te", "Mo", "Te", "Te", "Mo", "Te", "Te", "Mo", "Te", "I", "Pb", "F", "F", "Pb", "I", "I", "Pb", "F", "F", "Pb", "I", "I", "Pb", "F", "F", "Pb", "I", "I", "Pb", "F", "F", "Pb", "I", "I", "Pb", "F", "F", "Pb", "I", "I", "Pb", "F", "F", "Pb", "I", "I", "Pb", "F", "F", "Pb", "I", "I", "Pb", "F", "F", "Pb", "I", "I", "Pb", "F", "F", "Pb", "I", "I", "Pb", "F", "F", "Pb", "I", "I", "Pb", "F", "F", "Pb", "I"], "cell": [[9.351744, 0.0, 0.0], [3.874872, 20.701082, 0.0], [0.0, 0.0, 27.56921]], "positions": [[10.573968, 17.642448, 7.061472], [9.882904, 19.548207, 8.870306], [10.570083, 17.626107, 10.672052], [7.24123, 16.495689, 7.051627], [6.553291, 18.398853, 8.870063], [7.237757, 16.469648, 10.656482], [9.925021, 14.185681, 7.042137], [9.24248, 16.103942, 8.850014], [9.936599, 14.1795, 10.623579], [3.906729, 15.342852, 7.043643], [12.573128, 17.250766, 8.862464], [3.90939, 15.318162, 10.634116], [6.594679, 13.025617, 7.045768], [5.913729, 14.950889, 8.836967], [6.607169, 13.044165, 10.636031], [9.287228, 10.716757, 7.065441], [8.60191, 12.642733, 8.841577], [9.281359, 10.744088, 10.675377], [3.265885, 11.866791, 7.053953], [11.935525, 13.793547, 8.832183], [3.269456, 11.897871, 10.659246], [5.95549, 9.574965, 7.074264], [5.268024, 11.497544, 8.859041], [5.94621, 9.590445, 10.680858], [8.641287, 7.286946, 7.072063], [7.954232, 9.19794, 8.879449], [8.6414, 7.272696, 10.668723], [2.623159, 8.432977, 7.075865], [1.935149, 10.349132, 8.873527], [2.616203, 8.432728, 10.678293], [5.305886, 6.138695, 7.066352], [4.622766, 8.048679, 8.877188], [5.314118, 6.121901, 10.661076], [7.98566, 3.834176, 7.054657], [7.31123, 5.744542, 8.860258], [7.986292, 3.829392, 10.662882], [1.970104, 4.988028, 7.059519], [10.644407, 6.897471, 8.869196], [1.97864, 4.977677, 10.662297], [4.648815, 2.68127, 7.056133], [3.972926, 4.597521, 8.856209], [4.643692, 2.680937, 10.655652], [7.335541, 0.380629, 7.066001], [6.65183, 2.303735, 8.856512], [7.333152, 0.39495, 10.659309], [1.314266, 1.531255, 7.061529], [0.634894, 3.454259, 8.856107], [1.309885, 1.539399, 10.651459], [7.882516, 19.931005, 7.067901], [3.318567, 1.147112, 8.858719], [7.879547, 19.940279, 10.671518], [4.553463, 18.78511, 7.06729], [-0.013669, -0.004647, 8.864433], [4.549948, 18.781691, 10.676165], [10.712633, 17.108082, 20.518173], [7.915306, 18.054935, 18.936188], [9.793744, 18.98837, 17.494404], [8.825834, 16.172054, 17.498855], [10.712852, 17.116344, 16.064373], [7.922029, 18.046353, 14.461923], [3.19599, 13.339019, 20.51373], [9.751488, 14.282883, 18.927896], [11.633441, 15.228316, 17.502267], [10.670667, 12.394662, 17.48901], [3.200026, 13.340032, 16.065088], [9.739983, 14.290979, 14.51557], [6.955576, 15.220577, 20.517774], [4.154388, 16.167672, 18.934986], [6.040957, 17.110304, 17.500207], [5.070259, 14.282946, 17.495392], [6.955414, 15.234675, 16.069937], [4.160688, 16.184039, 14.492318], [8.793135, 11.45607, 20.50836], [5.998699, 12.398225, 18.925455], [7.86778, 13.341012, 17.496953], [6.91193, 10.515586, 17.480106], [8.795514, 11.455076, 16.050778], [5.972367, 12.394461, 14.484818], [10.642172, 7.691402, 20.498291], [7.839713, 8.631706, 18.909768], [9.715669, 9.580702, 17.475147], [8.760516, 6.755811, 17.463135], [10.645786, 7.703535, 16.024852], [7.83037, 8.657935, 14.441384], [5.042237, 9.570925, 20.503151], [2.241755, 10.512883, 18.920551], [4.111335, 11.458574, 17.485418], [3.154604, 8.637901, 17.470394], [5.041645, 9.581968, 16.034832], [2.227149, 10.524358, 14.445706], [6.892265, 5.816078, 20.494888], [4.092444, 6.756204, 18.902251], [5.966436, 7.698431, 17.46673], [5.020272, 4.876638, 17.460843], [6.898258, 5.818151, 16.024976], [4.070711, 6.768074, 14.444309], [8.750358, 2.061881, 20.500014], [5.946768, 2.998183, 18.906634], [7.823852, 3.936724, 17.460516], [6.886874, 1.117765, 17.47647], [8.742247, 2.052482, 16.037859], [5.973176, 2.990126, 14.451502], [3.146327, 3.939161, 20.494158], [9.696718, 4.878974, 18.9028], [2.216441, 5.814996, 17.460186], [1.277913, 2.999933, 17.465561], [3.144604, 3.936094, 16.031427], [9.687441, 4.876281, 14.439008], [4.997599, 0.18369, 20.508055], [2.197702, 1.118167, 18.912572], [4.077506, 2.058011, 17.471281], [7.009771, 19.9325, 17.488161], [4.992664, 0.164161, 16.045678], [2.233864, 1.096935, 14.472079], [5.116559, 18.999695, 20.514656], [11.6736, 19.939628, 18.925154], [0.322369, 0.171938, 17.484305], [12.594518, 18.052178, 17.496331], [5.116843, 18.986089, 16.054932], [11.689592, 19.908116, 14.466953]]}}, "notes_on_the_results": {"warnings": ["One barrier is too near zero for this method to settle the type of alignment."]}, "run_times": ["HSE06 bands of a free sheet in our DFT code, on 12×12 k-points (6 atoms): 50 s on 16 vCPUs (AMD EPYC).", "HSE06 bands of a free sheet with spin–orbit coupling in our DFT code, on 12×12 k-points (6 atoms): 5,433 s on 16 vCPUs (Intel Xeon).", "r²SCAN bands of a free sheet with spin–orbit coupling in our DFT code, on 24×24 k-points (6 atoms): 59 s on 16 vCPUs (Intel Xeon).", "relaxation in r²SCAN+rVV10, in our DFT code (120 atoms): 171 s on 16 vCPUs (AMD EPYC).", "single point in r²SCAN+rVV10, in our DFT code, 3 runs (54 to 120 atoms): 39 to 91 s each on 16 vCPUs (AMD EPYC)."]}